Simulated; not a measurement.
{"formula": "Rb3AsO4", "space_group": "Pnma", "property": "band gap under pressure", "method": {"name": "r²SCAN, from cells of slightly less and more volume with the shape and atoms relaxed, at 0 K", "program": "dft", "known_error": "In our tests of r²SCAN on nine mostly stiff crystals without moments, the gap's dE/d ln V was on average 1.0 eV from the measured one and its dE/dP 7 meV per GPa, though a soft crystal's error per GPa can be many times that."}, "notes": ["The remaining notes are on the crystal's structure and ground state.", "The gap in r²SCAN is typically 20 to 30% too narrow, by our tests."], "caution": "The crystal's structure or ground state is in some doubt; see the notes after the results.", "values": {"gap_slope_with_pressure_meV_per_GPa": 116, "gap_slope_with_log_volume_eV": -4.09, "least_direct_gap_slope_with_log_volume_eV": -3.92, "hydrostatic_bulk_modulus_GPa": 35.1}, "structure": {"cell": {"a": 11.938, "b": 8.595, "c": 6.365}, "sites": [["Rb", "4c", 0.0701, 0.25, 0.138], ["Rb", "8d", 0.1446, 0.007, 0.696], ["As", "4c", 0.3859, 0.25, 0.7805], ["O", "4c", 0.266, 0.25, 0.925], ["O", "4c", 0.4962, 0.25, 0.9506], ["O", "8d", 0.1092, 0.5874, 0.1294]], "relaxed_in": "r²SCAN", "starting_structure": "a calculated one from the Materials Cloud three-dimensional crystals database, as copied in the data set Massive Atomic Diversity"}, "ground_state": {"method": "r²SCAN", "program": "dft", "energy_above_hull_meV_per_atom": 0, "band_gap_eV": 4.17, "magnetic_order": "none"}, "notes_on_the_results": {"notes": ["With 2% less and more volume (steps of 0.02 in ln V), and the shape and atoms relaxed, the pressure changes by +0.74 and −0.67 GPa, which is a bulk modulus of 35.1 GPa. Each 1% of volume changes a by 0.31%, b by 0.38% and c by 0.32%.", "The r²SCAN gap changes by +82 meV when squeezed and by −82 meV when stretched, so dE/d ln V is −4.09 eV and dE/dP is 116.4 meV per GPa.", "The least direct gap changes by +78 meV when squeezed and by −78 meV when stretched, so its dE/d ln V is −3.92 eV and its dE/dP is 111.5 meV per GPa.", "The remaining notes are on the crystal's structure and ground state.", "Only estimates put some other structures of this formula higher, so one may still be lower. They rest partly on a stored DFT result in the DFT code's r²SCAN+rVV10, shifted by a fit to the scale of the DFT code's r²SCAN, and partly on a structure that a learned potential relaxed, and DFT didn't."]}, "run_times": {"this_property": ["r²SCAN relaxation in a fixed cell, 6 runs (32 atoms, 72 k-points): from 15 s (1 step) to 33 s (4 steps) on 16 vCPUs (AMD EPYC), summing to 2.6 min.", "r²SCAN single point with band energies, 3 runs (32 atoms, 18 k-points, bands at 35 k-points): 15 to 17 s each on 16 vCPUs (AMD EPYC), summing to 48 s.", "Together these used 55 vCPU-minutes."]}}